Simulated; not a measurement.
{"formula": "RaFeTeO6", "space_group": "P312", "property": "magnetocrystalline anisotropy and orbital moments", "method": {"name": "r²SCAN with spin–orbit coupling, in the projected form, by second variation", "program": "dft", "known_error": "Our tests hardly cover such a crystal, and so don't give its error. r²SCAN has no unique form for spins that can tilt. On 60 random magnets with small cells, in the DFT code but with older PAW data and coarser k-meshes, the spin–orbit part in its multicollinear form, which we trust less, differed from the projected form's by a median of 21%, and had the other sign for 6. In the projected form, second variation came within 10% of self-consistent runs for 56 of the 58 of those that had both."}, "notes": ["These values belong to the calculated collinear order, which may well not be the real one, and another order would have others.", "The anisotropy field is 2K/M, the magnetic hardness is √(K/μ₀M²), and the bound on the energy product is for a coercivity as large as that field.", "With so heavy an element, second variation can be a third off a self-consistent result.", "None of the insulators with first-row d³ or high-spin d⁵ ions that we set against measurement had a measured anisotropy over 0.3 meV per magnetic atom. Where the calculated one was larger, PBE and r²SCAN have differed by as much as a factor of two or three.", "The anisotropy is for 0 K, and includes the dipolar energy. We haven't tested the orbital moments against measurements.", "The remaining notes are on the crystal's structure and ground state.", "Nearly all the compounds of Ra from which the hull is built are copies of like elements' compounds, so a missing competing phase is likelier than usual.", "In our tests on oxides, the gap in r²SCAN with a U missed measured ones by 0.5 eV on average, and was about as often too wide as too narrow.", "r²SCAN+U can choose the wrong magnetic order, or give one to a crystal that really has none."], "caution": "Some of these results are doubtful; see the notes after them.", "structure": {"cell": {"a": 5.2, "c": 5.965}, "sites": [["Ra", "1a", 0, 0, 0], ["Fe", "1d", "1/3", "2/3", 0.5], ["Te", "1f", "2/3", "1/3", 0.5], ["O", "6l", -0.0038, 0.3892, 0.6843]], "relaxed_in": "r²SCAN+U (U = 2.5 eV on Fe)", "starting_structure": "a guess, made by putting other elements into another crystal's structure, with its cell estimated from like compounds, by learned potentials and a fit to DFT's volumes"}, "values": {"anisotropy_constant_MJ_per_m3": 1.19, "anisotropy_energy_meV_per_magnetic_atom": 1.0, "easy_axis": "[1 0 0.69]", "hard_axis": "[120]", "direction_is_clear_of_the_known_error": null, "anisotropy_field_T": 9.0, "magnetic_hardness_parameter": 3.66, "bound_on_the_energy_product_kJ_per_m3": 22, "spin_magnetisation_T": 0.33, "orbital_moments_μB": {"spins along [1 0 0.69]": {"Fe": 0.0}, "spins along [−0.91 0 1]": {"Fe": 0.014}}}, "ground_state": {"method": "r²SCAN+U", "program": "dft", "energy_above_hull_meV_per_atom": 12, "magnetic_order": "ferromagnetic", "kind_of_order_is_decided_in_this_method": false}, "notes_on_the_results": {"notes": ["These values may be far off, even in sign, since it is an insulator whose Fe has 4 of one spin's d orbitals, and none of the other's, over 80% full.", "Spin–orbit coupling is added to the collinear state by second variation. In r²SCAN the spin moments within atomic spheres are Fe 3.19; O 0.12, 0.07 and 0.02 μB. This calculation leaves out the U, so its moments and gap differ from the ground state's. Without spin–orbit coupling, and on a rough k-mesh, the gap is about 0.5 eV.", "The easiest direction comes out as [1 0 0.69]. Spins along [−0.91 0 1] cost 1.04 meV per magnetic atom more, and along [120], the hardest, 1.16. The barrier between the first two is K = 1.19 MJ/m³, to within about 0.02 from the k-points and their smearing. The order has less symmetry than the crystal, and these directions are for one of its domains.", "In meV per magnetic atom, the energy along [−0.91 0 1] less that along [1 0 0.69] is made of +1.03 from spin–orbit coupling in second variation and +0.01 from the dipolar fields between the atoms (without a sample's shape). Half the change in each element's spin–orbit energy is Ra +0.08, Fe +1.02, Te +0.00, O −0.06. That splits what two elements cause together equally between them, and would add up to the first part if second order were exact.", "Orbital moments are means over a site's atoms, projected on orthogonalised (Löwdin) atomic orbitals, in second variation, and positive where parallel to the atom's spin.", "The dipolar part is summed over the spin density of the run without spin–orbit coupling. It leaves out each atom's field on itself, taking an atom to be all the points that lie nearest to it. With touching spheres as the atoms, it would be +0.02 meV per magnetic atom, in place of +0.01.", "In its projected form, r²SCAN sees the spin density only along the direction that is being tested, so a tilt of the spins away from that direction has no exchange field.", "The finest k-mesh has 864 points, with a smearing of 0.05 eV. The directions are compared by their free energies at that smearing. The PAW data and the cutoff, of 594 eV, are the defaults of the DFT code.", "The remaining notes are on the crystal's structure and ground state.", "The magnetic order is undecided, since the lowest states are too close to rank with confidence.", "A distortion to a lower symmetry strains the crystal by up to 2.5% and shifts atoms by up to 0.09 Å, which is averaged out in the structure that is given."]}, "run_times": {"this_property": ["r²SCAN single point (9 atoms, 108 k-points, spin-polarised): 44 s on 4 vCPUs (Intel Xeon).", "NumPy and SciPy, dipolar sum over the spin density: 7 s on 4 vCPUs (Intel Xeon).", "r²SCAN single point with force-theorem magnetic anisotropy, continued from the converged state (9 atoms, 108 k-points, 864-point k-mesh for the non-self-consistent bands, spin-polarised): 4.7 min on 4 vCPUs (Intel Xeon).", "Together these used 22 vCPU-minutes."]}}